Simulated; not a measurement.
{"formula": "Ca2Rh3Sb", "space_group": "R-3m", "property": "optical response and colour of a metal", "method": {"name": "r²SCAN", "program": "dft", "known_error": "In our tests on 21 metals, its reflectance near 633 nm missed the measured one by 4 percentage points in the median, but by 19 to 28 in copper, TiN and AuAl₂, and in an earlier test by 38 in VN."}, "notes": ["The spectrum is that of independent particles, without local fields or spin–orbit coupling. The free electrons' damping isn't calculated, but taken as 0.1 eV. The transitions between bands are smeared by 0.1 eV, and their lifetimes, which would smooth peaks and dips, are left out.", "A reflectance is a flat surface's at normal incidence, and the colour is that of its mirror reflection in daylight. They and ε are means over polarisations. The film is free-standing and has that mean ε, and the sunlight is AM1.5G. The sphere is far smaller than the wavelength, and a value for a range is a mean over photon energy.", "The lowest plasmon is taken as the first energy at which ε₁ rises through zero with an ε₂ under 2, or under 5 if that zero is sharp. The strongest peak of energy loss can lie far higher. Over 8 eV ε₁ often grazes zero, so the plasmon can be many eV wide, and another zero could have counted. Its energy hasn't been tested against measurement."], "values": {"unscreened_plasma_energy_of_free_electrons_eV": 3.63, "least_unscreened_plasma_energy_over_polarisations_eV": 3.24, "polarisation_of_plasmon_and_onset": "along c", "lowest_plasmon_eV": 9.67, "interband_onset_eV": null, "reflectance_percent": {"450 nm": 52, "550 nm": 60, "633 nm": 65, "650 nm": 66}, "permittivity_at_633_nm": {"ε1": -9.5, "ε2": 17}, "interband_ε2": {"0.5 eV": 96, "0.75 eV": 38, "1 eV": 36, "1.25 eV": 33, "1.5 eV": 26, "2 eV": 16, "3 eV": 7.7, "5 eV": 7.9}, "plasmonic_quality_−ε1/ε2_at_633_nm": 0.57, "colour_CIELAB": {"L*": 82, "a*": 1, "b*": 8, "C*": 8}, "sunlight_absorbed_by_an_opaque_piece_percent": 38, "daylight_through_a_10_nm_film_percent": 31, "width_of_hyperbolic_range_eV": 0.0, "absorption_of_a_small_sphere_in_water_um2_per_um3": {"400 to 700 nm": 24, "700 to 1350 nm": 4.6}, "mean_interband_ε2_from_800_to_2500_nm": 41}, "structure": {"cell": {"a": 5.626, "c": 12.497}, "sites": [["Ca", "6c", 0, 0, 0.3737], ["Rh", "9d", 0.5, 0, 0.5], ["Sb", "3a", 0, 0, 0]], "relaxed_in": "r²SCAN", "starting_structure": "a calculated one from the Alexandria database"}, "ground_state": {"method": "r²SCAN", "program": "dft", "energy_above_hull_meV_per_atom": 0, "magnetic_order": "none"}, "notes_on_the_results": {"notes": ["The free electrons' plasma energy is 3.63 eV (3.2 across c and 4.3 along c). The plasmon is given for light polarised along c, where the crystal conducts best. That polarisation's ε₁ first rises through zero at 4.18 eV, but with an ε₂ of 6.0 that is too damped to count as a plasmon. The lowest zero that is sharp, or has little loss, is the plasmon at 9.67 eV.", "Up to 8 eV, the mean ε₂ of the transitions between bands has a local peak of 8.3 at 4.9 eV. For light polarised along c, the ε₂ of the transitions between bands is already over 1 at 0.3 eV, the lowest energy that is looked at, so no onset is given. A clear window, in which it stays under 1 just above the plasmon, is looked for only where the plasmon lies under 5 eV.", "At 633 nm, depending on the polarisation, it reflects 63% across c and 69% along c, a contrast of 6 points.", "Between 0.5 and 5 eV, a small sphere of it in water absorbs with its most prominent peak at 3.70 eV, where its cross-section for each volume is 57 μm² per μm³ and ε is −0.76 + 5.2i for the polarisation that absorbs most. The sphere's plasmon needs ε₁ near −3.5 and a small ε₂.", "From 6.61 eV to 8 eV, the highest that is looked at, ε₁ is negative for one polarisation and positive for another, and that is the widest of several such stretches. But to count as hyperbolic it has to be larger in size than ε₂ in both, and no such range is 0.05 eV wide. Within that stretch it comes nearest at 7.60 eV, where ε is 0.61 + 3.5i across c and −1.1 + 2.6i along c."]}, "run_times": {"this_property": ["r²SCAN single point with independent-particle optics (6 atoms, 8×8×8 k-mesh, 103 bands, k·p interpolation between the k-points): 61 s on 4 vCPUs (AMD EPYC)."]}}